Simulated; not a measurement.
{"formula": "C9H6EuN3O7", "space_group": "P-1", "property": "magnetic ground state among collinear orders", "method": {"name": "r²SCAN+rVV10", "program": "dft", "known_error": "On compounds whose moments are Eu's in our tests, it told rightly whether a magnet has a net moment or is an antiferromagnet in 40 of 65, gave a net moment to 25 of the 51 antiferromagnets, and gave moments to all 6 that have no magnetic order. Its competing phases and elements may have used one too. Put on one zero, their energies agreed within 0.13 meV per atom in nine of ten, but about one magnetic run in fifty ended in another state."}, "notes": ["The moments are spins alone, and a site's is that within a sphere whose radius is about 0.4 of its atom's shortest bond.", "A label such as O1 counts that element's sites, in the structure's order.", "r²SCAN puts Eu's filled 4f levels too high, which narrows the gap of a compound of divalent Eu or closes it, and its volume can be 5% too small. It also binds trivalent Eu too weakly, by about 0.6 eV for each Eu atom beyond its usual error, in our test against measurement.", "Beside the open 4f shell of trivalent Ce, Eu or Yb, the gap in r²SCAN+rVV10 usually opens at the 4f levels, and was 4 to 8 times too narrow in our tests on five oxides."], "caution": "Some of these results are doubtful; see the notes after them.", "values": {"magnetic_order": "ferromagnetic", "kind_of_order_is_decided_in_this_method": false, "net_moment_μB_per_formula_unit": 6.0, "magnetisation_T": 0.26, "site_moments_μB": {"Eu": 6.04, "O1": -0.03}, "list_of_orders": [{"order": "parallel spins", "energy_meV_per_magnetic_atom": 0}, {"order": "spins opposed in none of the Eu–Eu pairs at 3.99 Å, none at 5.85 Å, none at 6.17 Å, none at 7.02 Å and all at 9.25 Å", "energy_meV_per_magnetic_atom": 0.0}, {"order": "spins opposed in none of the Eu–Eu pairs at 3.99 Å, all at 5.85 Å, half at 6.17 Å, all at 7.02 Å and all at 9.25 Å", "energy_meV_per_magnetic_atom": 0.0}, {"order": "spins opposed in none of the Eu–Eu pairs at 3.99 Å, all at 5.85 Å, half at 6.17 Å, all at 7.02 Å and none at 9.25 Å", "energy_meV_per_magnetic_atom": 0.0}, {"order": "spins opposed in all of the Eu–Eu pairs at 3.99 Å, all at 5.85 Å, all at 6.17 Å, none at 7.02 Å and none at 9.25 Å", "energy_meV_per_magnetic_atom": 0.8}]}, "structure": {"cell": {"a": 7.02, "b": 7.93, "c": 10.137, "alpha": 92.49, "beta": 100.06, "gamma": 103.52}, "sites": [["Eu", "2i", 0.214, 0.2104, 0.0804], ["C", "2i", 0.0587, 0.8794, 0.2378], ["C", "2i", 0.093, 0.5507, 0.9741], ["C", "2i", 0.1507, 0.7491, 0.4884], ["C", "2i", 0.166, 0.9999, 0.3534], ["C", "2i", 0.2097, 0.9358, 0.4785], ["C", "2i", 0.3026, 0.0536, 0.5904], ["C", "2i", 0.3075, 0.281, 0.4428], ["C", "2i", 0.3503, 0.2292, 0.5726], ["C", "2i", 0.4957, 0.0424, 0.9326], ["O", "2i", 0.013, 0.9399, 0.123], ["O", "2i", 0.0752, 0.6806, 0.9118], ["O", "2i", 0.1818, 0.6767, 0.5945], ["O", "2i", 0.2478, 0.4945, 0.9989], ["O", "2i", 0.4062, 0.1614, 0.9173], ["O", "2i", 0.4215, 0.0174, 0.1523], ["O", "2i", 0.4663, 0.6008, 0.8001], ["N", "2i", -0.0059, 0.2886, 0.7511], ["N", "2i", 0.0543, 0.6542, 0.3712], ["N", "2i", 0.2179, 0.1706, 0.3352], ["H", "2i", -0.0105, 0.5246, 0.3763], ["H", "2i", 0.3365, 0.0072, 0.6884], ["H", "2i", 0.3465, 0.4177, 0.4245], ["H", "2i", 0.3759, 0.6526, 0.74], ["H", "2i", 0.3904, 0.5523, 0.8685], ["H", "2i", 0.4175, 0.3252, 0.6577]], "relaxed_in": "r²SCAN+rVV10", "starting_structure": "a measured one from the Crystallography Open Database"}, "ground_state": {"method": "r²SCAN+rVV10", "program": "dft", "energy_above_hull_meV_per_atom": 178}, "notes_on_the_results": {"notes": ["By their coarse meshes of k-points, the list's energies can be several meV off.", "The lowest orders that were compared lie within 1 meV per magnetic atom of each other, so in this method the crystal would order only below about 10 K, if at all, unless other pairs of spins couple more strongly.", "Its Eu has a moment of about 6 μB, which marks it as trivalent, or nearly so. The real trivalent ion has no moment in its ground state, since its orbital moment, which is left out here, cancels its spin. r²SCAN+rVV10 also puts its one empty majority-spin 4f level at or just above the Fermi level, which closes any real gap or makes it far too narrow.", "The magnetic order is undecided, since the lowest states are too close to rank with confidence. One of them has opposed spins and no net moment, and the values are for another.", "This is the lowest state found from 16 collinear starts. The list's distances and energies, per Eu, are from rougher runs with fewer k-points, on the structure relaxed from parallel spins. With the full k-points, and relaxed only where that promised a gain, the best other state lies within 0.1 meV per Eu of it. In the rougher runs, an opposed order at +0.8 meV per Eu has a gap in r²SCAN+rVV10 that is 0.10 eV wider than parallel spins'. The list leaves out further states, from +0.1 up."]}}